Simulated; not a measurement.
{"formula": "Sr6AsS4", "space_group": "Cmcm", "property": "plasma frequency and Fermi velocity", "method": {"name": "r²SCAN+rVV10", "program": "The DFT code and BoltzTraP2 26.3.1", "known_error": "In our tests on 28 metals, its plasma frequencies missed the measured ones by 13% in the median and were mostly too high, most of all in the magnets Fe and FeSn, at 1.7 and 2.6 times the measured."}, "notes": ["BoltzTraP2 interpolated the bands from 423 irreducible k-points. The sums over the Fermi surface are at 300 K, without spin–orbit coupling. The plasma frequency is Drude's, unscreened. All electrons are taken to have one mean free path λ, which isn't calculated. Correlations that make electrons heavier are left out.", "These are the figures of the magnetic order that is given, and can change much with that order.", "The remaining notes are on the crystal's structure and ground state.", "r²SCAN+rVV10 can give a metal moments that are too large, or that the real one lacks, and can choose the wrong order."], "caution": "Some of these results are doubtful; see the notes after them.", "structure": {"cell": {"a": 4.3, "b": 13.972, "c": 21.493}, "sites": [["Sr", "4a", 0, 0, 0], ["Sr", "4c", 0, 0.1776, 0.25], ["Sr", "8f", 0, 0.2731, 0.5855], ["Sr", "8f", 0, 0.4545, 0.1667], ["As", "4c", 0, 0.8408, 0.25], ["S", "8f", 0, 0.0926, 0.123], ["S", "8f", 0, 0.3622, 0.0426]], "relaxed_in": "r²SCAN+rVV10", "starting_structure": "a calculated one from the Alexandria database"}, "values": {"plasma_frequency_eV": 0.2, "rms_fermi_velocity_1e5_m_per_s": 1.7, "resistivity_times_mean_free_path_1e-16_ohm_m2": null, "lowest_plasma_frequency_eV": 0.15, "highest_plasma_frequency_eV": 0.23, "resistivity_times_mean_free_path_along_best_axis_1e-16_ohm_m2": null, "resistivity_times_mean_free_path_along_worst_axis_1e-16_ohm_m2": null, "spin_polarisation_of_current_percent": 6}, "ground_state": {"method": "r²SCAN+rVV10", "program": "dft", "energy_above_hull_meV_per_atom": 47, "magnetic_order": "ferromagnetic", "kind_of_order_is_decided_in_this_method": false}, "notes_on_the_results": {"notes": ["The plasma frequency is 0.23 eV along b, 0.20 along a and 0.15 along c, with a root mean square of 0.20.", "The resistivity times λ is 1800 × 10⁻¹⁶ Ω m² along b, 2400 along a and 3300 along c, with a harmonic mean of 2300. A product of over 999 isn't given as a value, since it is only rough, and the k-mesh's noise can make it far too low.", "The mean plasma frequency is 0.14 eV for the majority spin and 0.13 eV for the minority spin, which add in squares. In these sums the two spins have 0.01 and 0.01 states per eV and atom, with root-mean-square velocities of 1.63 and 1.80 × 10⁵ m/s. With one relaxation time, the current's spin polarisation is 6%, in favour of the majority spin.", "A plasma frequency under 0.2 eV may be mostly the k-mesh's noise.", "In this method it has few carriers, whose number rests on a slight overlap of the bands, so these figures are only rough.", "The remaining notes are on the crystal's structure and ground state.", "The magnetic order is undecided, since a rougher run with opposed spins, which are slight within the atomic spheres, ended near or below parallel spins and wasn't followed up.", "The ground state's bands, in r²SCAN+rVV10, touch or overlap only slightly, and that functional can close a real gap."]}, "run_times": {"this_property": ["r²SCAN+rVV10 single point with band energies, 7 runs (22 atoms, 160 k-points, spin-polarised): from 52 s (bands at 48 k-points) to 3.0 min (bands at 320 k-points) on 16 vCPUs (AMD EPYC), summing to 13 min.", "BoltzTraP2, band interpolation and Boltzmann transport, 4 runs (22 atoms, 9 bands): from 2 s (48 irreducible k-points) to 4 s (423 irreducible k-points) on 4 vCPUs, summing to 11 s.", "Together these used 3.4 vCPU-hours."]}}